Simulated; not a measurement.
{"formula": "DyErAg2O4", "space_group": "P-3m1", "property": "band gap", "method": {"name": "HSE06, without phonons or spin–orbit coupling", "program": "our DFT code", "known_error": "In our tests on 80 compounds of Cu or Ag, HSE06 missed the measured gap by 0.35 eV on average, and was usually too narrow."}, "notes": ["Real 4f levels can lie within the gap, and absorb light below it.", "The remaining notes are on the crystal's structure and ground state.", "Dy and Er are calculated as trivalent, with their 4f electrons held in the core, so those moments and levels are left out. Their PAW files are pslibrary's, regenerated with an added f projector that was set by agreement with VASP."], "values": {"band_gap_eV": 3.73, "gap_type": "indirect", "valence_top_at": "M", "conduction_bottom_at": "Γ", "least_direct_gap_eV": 4.23, "least_direct_gap_at": "Γ"}, "structure": {"cell": {"a": 3.474, "c": 12.412}, "sites": [["Ag", "2d", "1/3", "2/3", 0.2512], ["Dy", "1a", 0, 0, 0], ["Er", "1b", 0, 0, 0.5], ["O", "2d", "1/3", "2/3", 0.0852], ["O", "2d", "1/3", "2/3", 0.4172]], "relaxed_in": "r²SCAN", "starting_structure": "a calculated one from the Open Quantum Materials Database"}, "ground_state": {"method": "r²SCAN", "program": "our DFT code", "energy_above_hull_meV_per_atom": 2, "band_gap_eV": 2.77, "magnetic_order_without_4f_moments": "none"}, "run_times": {"this_property": ["Our DFT code, HSE06 single point with band energies (8 atoms, 98 k-points, bands at 5 k-points): 95 s on 16 vCPUs (Intel Xeon)."]}}